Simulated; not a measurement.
{"formula": "PdCuSn2", "space_group": "P2_1/m", "property": "electric field gradients and quadrupole couplings", "method": {"name": "r²SCAN", "program": "our DFT code", "known_error": "In our tests on 74 crystals, 83 quadrupole couplings of various elements lay typically 10% from the measured ones, and within 25% four times in five, though small ones can be far off."}, "notes": ["The gradients are for atoms at rest. Vzz is the tensor's principal value of largest size. A coupling is the size of eQVzz/h, for the isotope's tabulated quadrupole moment Q (Stone, IAEA, INDC(NDS)-0833, 2021). A site's number counts its element's sites in the structure's order.", "Spin–orbit coupling is left out, which can move the gradients at and beside Sn. In our tests it moved some heavy elements' by next to nothing, and Bi's in Bi₂Se₃ by over half.", "The gradient at Pd is what is left of large parts that cancel. In our repeats of gradients over 0.3 × 10²¹ V/m² that passed our other checks, our DFT code's and VASP's sizes differed by over a quarter at 3 of 36 sites of Pd and 12 of 55 of Pt."], "caution": "Some of these results are doubtful; see the notes after them.", "values": {"sites": {"Pd": {"Vzz_1e21_V_per_m2": 3.9, "asymmetry": 0.51, "isotope": "105Pd", "quadrupole_coupling_size_MHz": 62.3, "highest_NQR_line_MHz": 17.9}, "Cu": {"Vzz_1e21_V_per_m2": 3.93, "asymmetry": 0.35, "Vzz_axis": "along c", "isotope": "63Cu", "quadrupole_coupling_size_MHz": 20.9, "highest_NQR_line_MHz": 10.7}, "Sn1": {"Vzz_1e21_V_per_m2": 2.53, "asymmetry": 0.26}, "Sn2": {"Vzz_1e21_V_per_m2": -3.69, "asymmetry": 0.42}}}, "structure": {"cell": {"a": 5.259, "b": 4.15, "c": 7.307, "beta": 110.63}, "sites": [["Pd", "2e", 0.1502, 0.25, 0.2883], ["Cu", "2e", 0.1804, 0.25, 0.7947], ["Sn", "2e", 0.7136, 0.25, 0.4319], ["Sn", "2e", 0.7216, 0.25, 0.9246]], "relaxed_in": "r²SCAN", "starting_structure": "a calculated one from the Alexandria database"}, "ground_state": {"method": "r²SCAN", "program": "our DFT code", "energy_above_hull_meV_per_atom": 75, "magnetic_order": "none"}, "notes_on_the_results": {"notes": ["By Löwdin's projections, Cu's d orbitals hold 9.75 electrons, and dxy + dx²−y² − (dxz + dyz)/2 − dz² is −0.01, with z along the axis of Vzz. These counts move charge from anions to cations, so they compare only between sites with like neighbours, and to about 0.03 electron. A positive imbalance makes Vzz more positive, but uneven p orbitals, which aren't counted, often outweigh it.", "At Pd, Sn1 and Sn2, a coarser mesh of k-points may change the gradient by up to a quarter, or by 0.04 × 10²¹ V/m² where it is small.", "The remaining notes are on the crystal's structure and ground state.", "Another structure of this formula, one built by analogy with a form of PdAuSn₂, in space group P-3m1, lies 67 meV per atom below the crystal."]}, "run_times": {"this_property": ["Our DFT code, r²SCAN single point with electric field gradients, 2 runs (8 atoms): 18 s (1,260 k-points) and 56 s (2,688 k-points) on 16 vCPUs.", "Our DFT code, r²SCAN single point (8 atoms, 600 k-points): 13 s on 16 vCPUs (AMD EPYC).", "Together these used 23 vCPU-minutes."]}}